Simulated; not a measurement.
{"formula": "Ca2AgAu4Ga3", "space_group": "P-4m2", "property": "Bader charges", "method": {"name": "r²SCAN, with Bader's analysis of the density", "program": "our DFT code", "known_error": "In our tests on over 100 crystals, our DFT code's and VASP's mean charges of an element differed by 0.01 e in the median, and by about 0.3 e at most, in perchlorates, where our DFT code's match a calculation with all the electrons."}, "notes": ["Sites are numbered by element in the order of the structure's list, and are given only where an element's atoms differ by 0.05 e or more.", "A Bader charge is not an oxidation state: in a salt it's usually smaller, and in an alloy it also counts how the atoms share the space.", "Our own script averages the atoms' charges, and gives any maximum of the density on a bond between two like atoms of a non-metal or metalloid to those atoms.", "Electrons between the atoms, as in an electride, count as an atom's unless the density has a maximum there.", "The values leave out spin–orbit coupling."], "values": {"mean_charges_e": {"Ca": 1.48, "Ag": -0.1, "Au": -0.98, "Ga": 0.35}, "charges_of_unlike_sites_e": {"Au1": -0.85, "Au2": -0.85, "Au3": -1.1, "Ga1": 0.3, "Ga2": 0.37}, "mean_basin_volumes_Å3": {"Ca": 14.6, "Ag": 20.5, "Au": 26.6, "Ga": 16.9}}, "structure": {"cell": {"a": 4.306, "c": 11.146}, "sites": [["Ca", "2g", 0, 0.5, 0.2545], ["Ag", "1a", 0, 0, 0], ["Au", "1c", 0.5, 0.5, 0.5], ["Au", "1d", 0, 0, 0.5], ["Au", "2g", 0, 0.5, 0.8507], ["Ga", "1b", 0.5, 0.5, 0], ["Ga", "2g", 0, 0.5, 0.6281]], "relaxed_in": "r²SCAN", "starting_structure": "a calculated one from the Alexandria database"}, "ground_state": {"method": "r²SCAN", "program": "our DFT code", "energy_above_hull_meV_per_atom": 39, "magnetic_order": "none"}, "run_times": {"this_property": ["Our DFT code, r²SCAN single point with Bader charges (10 atoms, 432 k-points): 47 s on 4 vCPUs (AMD EPYC)."]}}